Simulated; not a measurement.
{"formula": "CaPd4", "space_group": "Imma", "property": "Bader charges", "method": {"name": "r²SCAN, with Bader's analysis of the density", "program": "our DFT code", "known_error": "In our tests on over 100 crystals, our DFT code's and VASP's mean charges of an element differed by 0.01 e in the median, and by about 0.3 e at most, in perchlorates, where our DFT code's match a calculation with all the electrons."}, "notes": ["Sites are numbered by element in the order of the structure's list, and are given only where an element's atoms differ by 0.05 e or more.", "A Bader charge is not an oxidation state: in a salt it's usually smaller, and in an alloy it also counts how the atoms share the space.", "Our own script averages the atoms' charges, and gives any maximum of the density on a bond between two like atoms of a non-metal or metalloid to those atoms.", "Electrons between the atoms, as in an electride, count as an atom's unless the density has a maximum there."], "structure": {"cell": {"a": 4.404, "b": 5.614, "c": 13.722}, "sites": [["Ca", "4e", 0, 0.25, 0.3978], ["Pd", "4a", 0, 0, 0], ["Pd", "4e", 0, 0.25, 0.6145], ["Pd", "8h", 0, 0.012, 0.8041]], "relaxed_in": "r²SCAN", "starting_structure": "a calculated one from the Alexandria database"}, "values": {"mean_charges_e": {"Ca": 1.35, "Pd": -0.34}, "charges_of_unlike_sites_e": {"Pd1": -0.41, "Pd2": -0.35, "Pd3": -0.29}, "mean_basin_volumes_Å3": {"Ca": 11.6, "Pd": 18.3}}, "ground_state": {"method": "r²SCAN", "program": "our DFT code", "energy_above_hull_meV_per_atom": 78, "magnetic_order": "none"}, "run_times": {"this_property": ["Our DFT code, r²SCAN single point with Bader charges (10 atoms, 540 k-points): 56 s on 4 vCPUs (Intel Xeon)."]}}